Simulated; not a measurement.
{"formula": "Ba2Sn4Bi5", "space_group": "C2/m", "property": "Mössbauer parameters", "of": {"nucleus": "119Sn"}, "method": {"name": "r²SCAN+rVV10", "program": "dft", "known_error": "In our tests its isomer shifts missed 27 measured ones by 0.12 mm/s on average, and its splittings were typically a quarter off, and too large for tin(II)."}, "notes": ["The parameters are for atoms at rest. Velocities are for the γ ray of 23.87 keV. The splitting has the sign of eQVzz, for the excited level's tabulated quadrupole moment Q of −132 mb (Stone, IAEA, INDC(NDS)-0833, 2021). A site's number counts its element's sites in the structure's order.", "The isomer shift is against CaSnO₃ or SnO₂, from the density at the nucleus by a straight line that is fitted to the measured shifts of 27 sites. How well it ranks similar crystals hasn't been tested.", "Spin–orbit coupling is left out, which can move the gradients at and beside Sn and Bi. In our tests it moved some heavy elements' by next to nothing, and Bi's in Bi₂Se₃ by over half."], "values": {"sites": {"Sn1": {"isomer_shift_mm_per_s": 2.62, "quadrupole_splitting_mm_per_s": 0.88, "Vzz_1e21_V_per_m2": -9.64, "asymmetry": 0.78, "Vzz_axis": "towards a neighbouring Sn"}, "Sn2": {"isomer_shift_mm_per_s": 2.48, "quadrupole_splitting_mm_per_s": -0.94, "Vzz_1e21_V_per_m2": 11.4, "asymmetry": 0.1, "Vzz_axis": "at 84° to its shortest bond (to Sn)"}}, "mean_isomer_shift_mm_per_s": 2.55}, "structure": {"cell": {"a": 13.03, "b": 6.93, "c": 10.324, "beta": 125.21}, "sites": [["Ba", "4i", 0.2389, 0, 0.7414], ["Sn", "4i", 0.286, 0, 0.1209], ["Sn", "4i", 0.2854, 0, 0.4017], ["Bi", "2a", 0, 0, 0], ["Bi", "8j", 0.0361, 0.2391, 0.3064]], "relaxed_in": "r²SCAN+rVV10", "starting_structure": "a calculated one from the Alexandria database"}, "ground_state": {"method": "r²SCAN+rVV10", "program": "dft", "energy_above_hull_meV_per_atom": 134, "magnetic_order": "none"}, "notes_on_the_results": {"notes": ["By Löwdin's projections, Sn1's valence shell holds 1.60 s and 2.53 p electrons, of which the p orbital along the axis of Vzz holds 0.91 electrons, and the two across it 0.81 each on average; Sn2's valence shell holds 1.55 s and 2.50 p electrons, of which the p orbital along the axis of Vzz holds 0.75 electrons, and the two across it 0.88 each on average. These counts move charge from anions to cations, so they compare only between sites with like neighbours, and to about 0.03 electron. In our tests an imbalance of under 0.2 electron followed the gradient poorly. In a few test crystals an s electron was worth about +3.6 mm/s of shift, and a p electron −0.4."]}, "run_times": {"this_property": ["r²SCAN+rVV10 single point with electric field gradients, 2 runs (11 atoms): 18 s (500 k-points) and 18 s (245 k-points) on 16 vCPUs (AMD EPYC).", "r²SCAN+rVV10 single point (11 atoms, 245 k-points): 29 s on 16 vCPUs (AMD EPYC).", "Together these used 17 vCPU-minutes."]}}